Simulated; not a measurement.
{"formula": "Mg2CrSbO6", "space_group": "P2_1/m", "property": "lattice thermal conductivity", "of": {"temperature_K": 300}, "method": {"name": "harmonic phonons by finite displacements in r²SCAN+U", "program": "Our DFT code for the forces and phonopy 4.13 for the interpolation, with our own scripts for the force constants and sums", "known_error": "In our tests of r²SCAN, 11 of 136 crystals with a measured structure had an imaginary mode, and in 7 crystals whose lowest mode was at 20i to 73i cm⁻¹, VASP's lay within 9 cm⁻¹ of it."}, "notes": ["The values leave out spin–orbit coupling.", "The remaining notes are on the crystal's structure and ground state.", "In our tests on oxides, the gap in r²SCAN with a U missed measured ones by 0.5 eV on average, and was about as often too wide as too narrow.", "r²SCAN+U can choose the wrong magnetic order, or give one to a crystal that really has none."], "caution": "Some of these results are doubtful; see the notes after them.", "values": {"conductivity_W_per_m_K": null}, "structure": {"cell": {"a": 5.098, "b": 7.53, "c": 5.301, "beta": 90.35}, "sites": [["Mg", "2e", 0.0186, 0.25, 0.5722], ["Mg", "2e", 0.5006, 0.25, 0.0398], ["Cr", "2a", 0, 0, 0], ["Sb", "2d", 0.5, 0, 0.5], ["O", "2e", 0.6373, 0.25, 0.4308], ["O", "2e", 0.8746, 0.25, 0.9313], ["O", "4f", 0.1829, 0.0696, 0.3184], ["O", "4f", 0.3226, 0.0695, 0.8105]], "relaxed_in": "r²SCAN+U (U = 1 eV on Cr)", "starting_structure": "a calculated one from the Alexandria database"}, "ground_state": {"method": "r²SCAN+U", "program": "our DFT code", "energy_above_hull_meV_per_atom": 92, "magnetic_order": "ferromagnetic", "kind_of_order_is_decided_in_this_method": false}, "notes_on_the_results": {"notes": ["No conductivity was calculated, since the Boltzmann equation needs every phonon to be real.", "There are imaginary modes at 2 of the 8 wavevectors that were calculated. The lowest calculated mode is 105i cm⁻¹ at Γ. It has 65% of its kinetic energy on O, 22% on Mg and 10% on Sb. O moves furthest. So the crystal would distort at 0 K, unless zero-point motion prevents it. Heat can make such a structure stable, which harmonic phonons can't show.", "The remaining notes are on the crystal's structure and ground state.", "The magnetic order is undecided, since the lowest states are too close to rank with confidence."]}, "run_times": {"this_property": ["Our DFT code, r²SCAN+U single point, 155 runs (spin-polarised): from 18 s (20 atoms, 128 k-points) to 1.9 min (40 atoms, 64 k-points) on 16 vCPUs, summing to 2.3 h.", "Our DFT code, PBEsol+U single point (20 atoms, 48 k-points, spin-polarised): 13 s on 4 vCPUs (AMD EPYC).", "Our DFT code, PBEsol+U single point (20 atoms, 200 k-points, spin-polarised): 16 s on 16 vCPUs (AMD EPYC).", "Our DFT code, PBEsol+U relaxation (20 atoms, 48 k-points, spin-polarised, 5 steps): 11 s on 16 vCPUs (AMD EPYC).", "Our DFT code, PBEsol+U single point with band energies, 2 runs (20 atoms, 200 k-points, spin-polarised): 17 s (bands at 5 k-points) and 22 s (bands at 100 k-points) on 16 vCPUs (AMD EPYC).", "Our DFT code, PBEsol+U DFPT permittivity and Born charges with their ground state (20 atoms, 72 k-points, further k-points of its own for the field's response, spin-polarised): 56 s on 16 vCPUs (AMD EPYC).", "phonopy, phonon spectrum and thermal properties from given force constants (20 atoms): 6 s on 4 vCPUs (AMD EPYC).", "phonopy, phonon density of states from given force constants (20 atoms): 3 s on 4 vCPUs (AMD EPYC).", "Together these used 37 vCPU-hours."]}}